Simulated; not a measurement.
{"fragment": "Ru(C6H6)(chd)", "formula": "RuC12H14", "abbreviations": {"chd": "1,3-cyclohexadiene, C6H8", "C6H6": "benzene, C6H6"}, "face": "CsCl-type RuSi(110)", "about": "Part of a network of reactions for the thermal atomic layer deposition of RuSi on itself. The slab was cut from the crystal at rev-vdW-DF2's lattice (a = 2.931 Å), and is 6.3 Å thick, with its lowest 50% of atoms held and Ru and Si outermost. In rev-vdW-DF2 it had the lowest surface energy of 8 endings of 5 low-index faces that aren't polar, each in its smallest cell, at chemical potentials midway between those of the film's equilibria with its two neighbouring solids. In rev-vdW-DF2's tests of this slab with Cl, CO and an adatom, a finer k-mesh than the energies' moved an energy of adsorption by up to 0.03 eV (1.5%), a wider cell (where the site was the same) by 0.02 eV (1.1%), and more held layers by 0.04 eV (2.2%), where the percentages are of those energies' mean size. The film is taken to be this form of the crystal, though it may grow in another, or be amorphous.", "method": "Plane-wave PAW DFT. rev-vdW-DF2 made the structures and vibrations, from starts that learned potentials proposed, and r²SCAN+rVV10, optB88-vdW and RPBE are single points on those structures. optB88-vdW is close kin to rev-vdW-DF2, so their agreement shows little, and RPBE has no dispersion, so it binds large fragments too weakly. A star marks what is adsorbed. Each fragment is alone in its cell on a clean face, where a film that grows is crowded and rough. Energies are electronic, with no zero-point energy unless they say so. The slab is Ru56Si56, with its lowest 56 atoms held, in a cell of 1.70 nm² by 27.5 Å, with a dipole correction. Its k-mesh is 2×2 shifted for structures and 3×3 for energies, which are extrapolated from a Gaussian smearing of 0.2 eV. Each energy had a search for lower electronic states. rev-vdW-DF2's also tested for a magnet, and the other methods have spin only where it found one. Free molecules and solids were relaxed in rev-vdW-DF2 too, in cells and meshes of their own, and each method has one cutoff for them and the slab. Atoms count as bonded within 1.22 times the sum of their covalent radii plus 0.1 Å, and hollows of different stacking aren't told apart. Wavenumbers are with the slab held still, so by the reduced mass the stretch of a bond to one of its atoms is too low, by up to about half where that atom is much the lighter.", "search": "The learned potential PET-MAD relaxed 64 starts, which were made by bringing the free molecule down onto the face, so a form that lies behind a barrier isn't among them. It then tried 32 changes to the lowest. Another learned potential relaxed 96 more starts. DFT relaxed 4 of the proposed structures. Its metal stayed off the slab. ", "known_errors": ["Against 9 binding energies of H, O and small molecules on Ru, Rh and Ir, derived from measurements, the mean absolute error was 0.33 eV (29% of the mean size) in rev-vdW-DF2, 0.49 (43%) in r²SCAN+rVV10, 0.33 (29%) in optB88-vdW and 0.29 (25%) in RPBE. In rev-vdW-DF2, all of them were too strong. RPBE's error is mostly that of NH₃ and two alkanes, which it binds too weakly or not at all. In rev-vdW-DF2, 7 differences between them of over 0.2 eV (0.61 on average) were 25% off, and 100% had the right sign. So rev-vdW-DF2 missed our pass mark (0.2 eV and 25%, with differences under 50% off and 85% right in sign). Trends between faces are barely tested. No measured case had a halogen, a precursor or a large ligand, or was on Mo or a compound.", "In all 26 whole reactions that were checked against tabulated enthalpies (of metal halides, carbonyls and RuO₄), all four methods put the way from the gaseous precursor to the film too far uphill, by a mean 1.6 to 1.9 eV a molecule (47% to 57% of the mean size). Their spread doesn't show this error, and how it's shared among the steps is unknown.", "A random 75 early fragments were searched again, about three times as hard and from another seed. In rev-vdW-DF2 that found a state over 0.1 eV lower (3% of a mean formation energy) in 6 of them, by at most 0.8 eV. The larger ones among them had had about 50 to 65 starts on PET-MAD, where later ones have 112."], "adsorption_energy_eV": {"reaction": "Ru(C6H6)(chd)(g) → Ru(C6H6)(chd)*", "rev-vdW-DF2": -0.84, "r²SCAN+rVV10": -1.0, "optB88-vdW": -0.91, "RPBE": 0.45, "range": "1.45 eV, 181% of their mean size (0.16 eV without RPBE)", "signs": "differ, but only by RPBE's"}, "formation_energy_eV": {"reaction": "Ru(solid) + 12 CH4(g) → Ru(C6H6)(chd)* + 17 H2(g)", "rev-vdW-DF2": 12.92, "r²SCAN+rVV10": 14.42, "optB88-vdW": 12.82, "RPBE": 15.78, "range": "2.96 eV, 21% of their mean size (1.60 eV without RPBE)", "signs": "agree"}, "desorption": {"about": "Whole, by detailed balance with an ideal gas, assuming that every collision sticks with no barrier, on 15 sites a nm². It may react sooner. The adsorbate's atoms vibrate harmonically on a rigid slab, with imaginary modes and those under 50 cm⁻¹ raised to that, which understates the entropy of what is loosely bound.", "°C": [200, 300, 400], "rev-vdW-DF2_zero_point_change_on_adsorbing_eV": -0.02, "free_energy_of_adsorption_at_10_Pa_eV": {"rev-vdW-DF2": [0.51, 0.79, 1.06], "r²SCAN+rVV10": [0.35, 0.63, 0.9], "optB88-vdW": [0.44, 0.71, 0.98]}, "log10_rate_constant_per_s": {"rev-vdW-DF2": [9.1, 10.6, 11.5], "r²SCAN+rVV10": [7.5, 9.2, 10.4], "optB88-vdW": [8.3, 9.9, 11.0], "range": [1.6, 1.4, 1.1]}, "unbound_at_this_structure_or_too_weakly_bound_for_a_rate_in": ["RPBE"]}, "in_rev-vdW-DF2": {"bonded": "C to 1 Ru; H to 1 Ru", "bonds_to_the_slab_Å": {"C4–Ru(s)": [2.41], "H5–Ru(s)": [1.95]}, "own_bonds_Å": {"Ru1–C2": 2.13, "Ru1–C4": 2.12, "C2–C4": 1.44, "C4–H5": 1.14, "Ru1–C6": 2.16, "C4–C6": 1.45, "C6–C8": 1.51, "C8–C11": 1.54, "Ru1–C14": 2.21, "C2–C14": 1.43, "C11–C14": 1.52, "Ru1–C16": 2.24, "Ru1–C18": 2.23, "C16–C18": 1.42, "Ru1–C20": 2.22, "C18–C20": 1.42, "Ru1–C22": 2.21, "C20–C22": 1.43, "Ru1–C24": 2.27, "C22–C24": 1.42, "Ru1–C26": 2.25, "C16–C26": 1.42, "C24–C26": 1.42}, "bader_charge_e": 0.1, "bader_charges_e": {"Ru1": 0.64, "C2": -0.11, "C4": -0.23, "C6": -0.11, "C8": 0.05, "C11": 0.06, "C14": -0.1, "C16": -0.09, "C18": -0.07, "C20": -0.08, "C22": -0.08, "C24": -0.07, "C26": -0.07}, "work_function_eV": {"clean": 5.13, "with_it": 4.21}, "d_band_centre_of_the_bonded_atoms_when_clean_eV": -1.32, "largest_move_of_a_slab_atom_Å": 0.12, "wavenumbers_cm-1": "24 25 37 46 50 73 105 109 122 177 236 308 347 351 358 389 413 423 474 530 555 592 599 617 625 775 777 796 820 837 843 864 869 895 906 914 934 938 959 966 986 991 991 1002 1006 1033 1079 1115 1123 1129 1133 1161 1217 1243 1259 1307 1315 1366 1368 1374 1405 1421 1426 1427 1444 1478 1490 2480 2863 2899 2951 2958 2974 3019 3033 3069 3076 3085 3094 3099 3113", "poses_and_their_eV_above_it_on_the_structures_mesh": [["C to 1 Ru; H to 1 Ru", 0.0], ["no bond to the slab", 0.09]], "structure_Å": "Ru1 0.00 0.00 4.16; C2 0.17 1.85 3.11; H3 1.15 2.18 2.75; C4 -0.63 0.92 2.35; H5 -0.07 0.21 1.65; C6 -1.80 0.46 3.05; H7 -2.31 -0.42 2.62; C8 -2.70 1.48 3.71; H9 -3.26 2.03 2.94; H10 -3.45 0.96 4.33; C11 -1.86 2.44 4.57; H12 -2.06 3.50 4.29; H13 -2.12 2.35 5.63; C14 -0.37 2.16 4.39; H15 0.29 2.70 5.08; C16 0.35 -2.21 4.02; H17 0.04 -2.87 3.20; C18 -0.54 -1.95 5.10; H19 -1.52 -2.42 5.11; C20 -0.18 -1.03 6.11; H21 -0.87 -0.80 6.92; C22 1.09 -0.38 6.04; H23 1.36 0.37 6.79; C24 2.00 -0.67 4.99; H25 2.96 -0.15 4.94; C26 1.61 -1.55 3.95; H27 2.27 -1.73 3.10; Ru(s) -0.61 0.99 -0.06"}, "run_times": ["a search for a fragment's poses with the learned potential PET-MAD (139 atoms): 404 s on 16 vCPUs (AMD EPYC).", "relaxations with a learned potential, and not DFT (139 atoms): 18 s on one shared H100.", "rev-vdW-DF2 relaxation of a slab, 5 runs (112 to 139 atoms): 51 to 1,218 s each on 16 vCPUs (AMD EPYC).", "rev-vdW-DF2 single point on a slab, with a search for lower electronic states, 3 runs (112 to 139 atoms): 35 to 525 s each on 16 vCPUs (AMD EPYC).", "r²SCAN+rVV10 single point on a slab, with a search for lower electronic states, 2 runs (112 to 139 atoms): 274 to 280 s each on 16 vCPUs (AMD EPYC).", "optB88-vdW single point on a slab, with a search for lower electronic states, 2 runs (112 to 139 atoms): 97 to 132 s each on 16 vCPUs (AMD EPYC).", "RPBE single point on a slab, with a search for lower electronic states, 2 runs (112 to 139 atoms): 56 to 103 s each on 16 vCPUs (AMD EPYC).", "a run of the DFT code that needed more memory (139 atoms): 673 s on 16 vCPUs (AMD EPYC).", "rev-vdW-DF2 single point on a slab, with a search for lower electronic states (139 atoms): 301 s on 32 vCPUs (AMD EPYC).", "rev-vdW-DF2 force constants of an adsorbate by finite differences in the DFT code, 5 runs (139 atoms): 821 to 1,002 s each on 16 vCPUs (AMD EPYC)."]}